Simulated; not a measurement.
{"series": "H₂ splitting across the bonds of amorphous As₂Se₃", "what_changes": "the bond", "about": "These values are gathered from the members' own records, and the series may have further members that aren't given here. A pair of members is compared in the methods that have both. The methods disagree on it if two put it in opposite orders, each by more than any stated margin, and it's otherwise too close to tell if one is within that margin. Signs are counted likewise. A percentage is null where the mean size is within the margin. Agreement between methods doesn't show that they're right.", "quantities": [{"quantity": "the lowest top over the free gas, in eV", "methods_and_checks": ["Plane-wave PAW DFT in VASP 6.6.1, at Γ, in periodic amorphous cells with no surface, which a learned potential quenched or annealed and DFT relaxed. The learned potential PET-MAD searched the bonds, and r²SCAN+rVV10 repeated a few. The other methods are single points at its structures. A molecule H–Y splits across a bond M–X, to give M–Y and X–H. It reacts, with no second one to help it, and energies have no zero-point term. A top is a path's highest saddle, and its barrier counts from the lowest minimum found before it, inside the film. A lowest value is among the few bonds that DFT repeated, and a typical one is a mean over about three near the potential's median. Energies over the free gas include the strain of making room in a cell of fixed volume, which a surface would spare, and which can outweigh the bonds' own energies in a dense film or for a large molecule. At a metal, Y usually ends among several cations, of which M is only one and needn't be the nearest, so a film's different bonds can give much the same products. In a silicate X may have no second Si, so that the reaction there cuts no bridge between two Si. These reactions missed our thin check against measurements: the lowest energies of reaction were about 1.1 eV (530%) too low, the measured ones lay between our lowest and typical ones, and one of three orders was wrong. In small molecules all four functionals put such tops about 0.2 eV (15%) under CCSD(T)'s, so their agreement doesn't bound the error. A typical value is also unsure by about 0.2 eV (11 to 27%), from the choice of bonds. In films with a metal, a harder search moved values by up to 0.4 eV (about half their size), and a large molecule's typical ones by far more."], "members": [{"member": "As–As", "r²SCAN+rVV10": 1.77, "r²SCAN": 1.89, "rev-vdW-DF2": 1.63, "PBE0-D3(BJ)": 1.81}, {"member": "As–Se", "r²SCAN+rVV10": 1.1, "r²SCAN": 1.2, "rev-vdW-DF2": 1.01, "PBE0-D3(BJ)": 1.16}, {"member": "Se–Se", "r²SCAN+rVV10": 1.32, "r²SCAN": 1.42, "rev-vdW-DF2": 1.2, "PBE0-D3(BJ)": 1.31}], "agreement": {"margin": 0.1, "all methods": {"on_each_member's_sign": {"agree": 3, "disagree": 0}, "on_each_pair's_order": {"agree": 3, "disagree": 0}}, "r²SCAN against r²SCAN+rVV10": {"on_each_member's_sign": {"agree": 3, "disagree": 0}, "on_each_pair's_order": {"agree": 3, "disagree": 0}, "mean_difference": 0.107, "mean_absolute_difference_as_percent_of_the_mean_size": 7.6, "mean_absolute_difference_in_changes_between_members_as_percent_of_their_mean_size": 3.0}, "rev-vdW-DF2 against r²SCAN+rVV10": {"on_each_member's_sign": {"agree": 3, "disagree": 0}, "on_each_pair's_order": {"agree": 3, "disagree": 0}, "mean_difference": -0.117, "mean_absolute_difference_as_percent_of_the_mean_size": 8.4, "mean_absolute_difference_in_changes_between_members_as_percent_of_their_mean_size": 7.5}, "PBE0-D3(BJ) against r²SCAN+rVV10": {"on_each_member's_sign": {"agree": 3, "disagree": 0}, "on_each_pair's_order": {"agree": 3, "disagree": 0}, "mean_difference": 0.03, "mean_absolute_difference_as_percent_of_the_mean_size": 2.6, "mean_absolute_difference_in_changes_between_members_as_percent_of_their_mean_size": 10.4}}}, {"quantity": "the barrier at the bond with the lowest top, in eV", "methods_and_checks": ["Plane-wave PAW DFT in VASP 6.6.1, at Γ, in periodic amorphous cells with no surface, which a learned potential quenched or annealed and DFT relaxed. The learned potential PET-MAD searched the bonds, and r²SCAN+rVV10 repeated a few. The other methods are single points at its structures. A molecule H–Y splits across a bond M–X, to give M–Y and X–H. It reacts, with no second one to help it, and energies have no zero-point term. A top is a path's highest saddle, and its barrier counts from the lowest minimum found before it, inside the film. A lowest value is among the few bonds that DFT repeated, and a typical one is a mean over about three near the potential's median. Energies over the free gas include the strain of making room in a cell of fixed volume, which a surface would spare, and which can outweigh the bonds' own energies in a dense film or for a large molecule. At a metal, Y usually ends among several cations, of which M is only one and needn't be the nearest, so a film's different bonds can give much the same products. In a silicate X may have no second Si, so that the reaction there cuts no bridge between two Si. These reactions missed our thin check against measurements: the lowest energies of reaction were about 1.1 eV (530%) too low, the measured ones lay between our lowest and typical ones, and one of three orders was wrong. In small molecules all four functionals put such tops about 0.2 eV (15%) under CCSD(T)'s, so their agreement doesn't bound the error. A typical value is also unsure by about 0.2 eV (11 to 27%), from the choice of bonds. In films with a metal, a harder search moved values by up to 0.4 eV (about half their size), and a large molecule's typical ones by far more."], "members": [{"member": "As–As", "r²SCAN+rVV10": 1.87, "r²SCAN": 1.9, "rev-vdW-DF2": 1.72, "PBE0-D3(BJ)": 1.95}, {"member": "As–Se", "r²SCAN+rVV10": 0.87, "r²SCAN": 0.87, "rev-vdW-DF2": 0.76, "PBE0-D3(BJ)": 1.0}, {"member": "Se–Se", "r²SCAN+rVV10": 1.27, "r²SCAN": 1.27, "rev-vdW-DF2": 1.14, "PBE0-D3(BJ)": 1.35}], "agreement": {"margin": 0.1, "all methods": {"on_each_member's_sign": {"agree": 3, "disagree": 0}, "on_each_pair's_order": {"agree": 3, "disagree": 0}}, "r²SCAN against r²SCAN+rVV10": {"on_each_member's_sign": {"agree": 3, "disagree": 0}, "on_each_pair's_order": {"agree": 3, "disagree": 0}, "mean_difference": 0.01, "mean_absolute_difference_as_percent_of_the_mean_size": 0.7, "mean_absolute_difference_in_changes_between_members_as_percent_of_their_mean_size": 3.0}, "rev-vdW-DF2 against r²SCAN+rVV10": {"on_each_member's_sign": {"agree": 3, "disagree": 0}, "on_each_pair's_order": {"agree": 3, "disagree": 0}, "mean_difference": -0.13, "mean_absolute_difference_as_percent_of_the_mean_size": 9.7, "mean_absolute_difference_in_changes_between_members_as_percent_of_their_mean_size": 4.0}, "PBE0-D3(BJ) against r²SCAN+rVV10": {"on_each_member's_sign": {"agree": 3, "disagree": 0}, "on_each_pair's_order": {"agree": 3, "disagree": 0}, "mean_difference": 0.0967, "mean_absolute_difference_as_percent_of_the_mean_size": 7.2, "mean_absolute_difference_in_changes_between_members_as_percent_of_their_mean_size": 5.0}}}, {"quantity": "the lowest energy of reaction, in eV", "methods_and_checks": ["Plane-wave PAW DFT in VASP 6.6.1, at Γ, in periodic amorphous cells with no surface, which a learned potential quenched or annealed and DFT relaxed. The learned potential PET-MAD searched the bonds, and r²SCAN+rVV10 repeated a few. The other methods are single points at its structures. A molecule H–Y splits across a bond M–X, to give M–Y and X–H. It reacts, with no second one to help it, and energies have no zero-point term. A top is a path's highest saddle, and its barrier counts from the lowest minimum found before it, inside the film. A lowest value is among the few bonds that DFT repeated, and a typical one is a mean over about three near the potential's median. Energies over the free gas include the strain of making room in a cell of fixed volume, which a surface would spare, and which can outweigh the bonds' own energies in a dense film or for a large molecule. At a metal, Y usually ends among several cations, of which M is only one and needn't be the nearest, so a film's different bonds can give much the same products. In a silicate X may have no second Si, so that the reaction there cuts no bridge between two Si. These reactions missed our thin check against measurements: the lowest energies of reaction were about 1.1 eV (530%) too low, the measured ones lay between our lowest and typical ones, and one of three orders was wrong. In small molecules all four functionals put such tops about 0.2 eV (15%) under CCSD(T)'s, so their agreement doesn't bound the error. A typical value is also unsure by about 0.2 eV (11 to 27%), from the choice of bonds. In films with a metal, a harder search moved values by up to 0.4 eV (about half their size), and a large molecule's typical ones by far more."], "members": [{"member": "As–As", "r²SCAN+rVV10": 0.15, "r²SCAN": 0.21, "rev-vdW-DF2": 0.27, "PBE0-D3(BJ)": 0.12}, {"member": "As–Se", "r²SCAN+rVV10": 0.13, "r²SCAN": 0.22, "rev-vdW-DF2": 0.31, "PBE0-D3(BJ)": -0.1}, {"member": "Se–Se", "r²SCAN+rVV10": 0.0, "r²SCAN": 0.1, "rev-vdW-DF2": 0.11, "PBE0-D3(BJ)": -0.11}], "agreement": {"margin": 0.1, "all methods": {"on_each_member's_sign": {"agree": 1, "disagree": 1, "too_close_to_tell": 1}, "on_each_pair's_order": {"agree": 1, "disagree": 0, "too_close_to_tell": 2}}, "r²SCAN against r²SCAN+rVV10": {"on_each_member's_sign": {"agree": 2, "disagree": 0, "too_close_to_tell": 1}, "on_each_pair's_order": {"agree": 2, "disagree": 0, "too_close_to_tell": 1}, "mean_difference": 0.0833, "mean_absolute_difference_as_percent_of_the_mean_size": null, "mean_absolute_difference_in_changes_between_members_as_percent_of_their_mean_size": null}, "rev-vdW-DF2 against r²SCAN+rVV10": {"on_each_member's_sign": {"agree": 2, "disagree": 0, "too_close_to_tell": 1}, "on_each_pair's_order": {"agree": 2, "disagree": 0, "too_close_to_tell": 1}, "mean_difference": 0.137, "mean_absolute_difference_as_percent_of_the_mean_size": null, "mean_absolute_difference_in_changes_between_members_as_percent_of_their_mean_size": null}, "PBE0-D3(BJ) against r²SCAN+rVV10": {"on_each_member's_sign": {"agree": 1, "disagree": 0, "too_close_to_tell": 2}, "on_each_pair's_order": {"agree": 1, "disagree": 0, "too_close_to_tell": 2}, "mean_difference": -0.123, "mean_absolute_difference_as_percent_of_the_mean_size": null, "mean_absolute_difference_in_changes_between_members_as_percent_of_their_mean_size": null}}}, {"quantity": "a typical top over the free gas, in eV", "methods_and_checks": ["Plane-wave PAW DFT in VASP 6.6.1, at Γ, in periodic amorphous cells with no surface, which a learned potential quenched or annealed and DFT relaxed. The learned potential PET-MAD searched the bonds, and r²SCAN+rVV10 repeated a few. The other methods are single points at its structures. A molecule H–Y splits across a bond M–X, to give M–Y and X–H. It reacts, with no second one to help it, and energies have no zero-point term. A top is a path's highest saddle, and its barrier counts from the lowest minimum found before it, inside the film. A lowest value is among the few bonds that DFT repeated, and a typical one is a mean over about three near the potential's median. Energies over the free gas include the strain of making room in a cell of fixed volume, which a surface would spare, and which can outweigh the bonds' own energies in a dense film or for a large molecule. At a metal, Y usually ends among several cations, of which M is only one and needn't be the nearest, so a film's different bonds can give much the same products. In a silicate X may have no second Si, so that the reaction there cuts no bridge between two Si. These reactions missed our thin check against measurements: the lowest energies of reaction were about 1.1 eV (530%) too low, the measured ones lay between our lowest and typical ones, and one of three orders was wrong. In small molecules all four functionals put such tops about 0.2 eV (15%) under CCSD(T)'s, so their agreement doesn't bound the error. A typical value is also unsure by about 0.2 eV (11 to 27%), from the choice of bonds. In films with a metal, a harder search moved values by up to 0.4 eV (about half their size), and a large molecule's typical ones by far more."], "members": [{"member": "As–As", "note": "It's over 2 bonds. The potential found a path of this reaction's own at only 5 of 32 random bonds.", "r²SCAN+rVV10": 1.86, "r²SCAN": 1.97, "rev-vdW-DF2": 1.71, "PBE0-D3(BJ)": 1.9}, {"member": "As–Se", "note": "It's over 3 bonds. The potential found a path of this reaction's own at only 8 of 24 random bonds. M and X stay bonded at 1 of them.", "r²SCAN+rVV10": 1.72, "r²SCAN": 1.82, "rev-vdW-DF2": 1.53, "PBE0-D3(BJ)": 1.78}, {"member": "Se–Se", "note": "It's over 3 bonds. The potential found a path of this reaction's own at only 19 of 32 random bonds.", "r²SCAN+rVV10": 1.61, "r²SCAN": 1.72, "rev-vdW-DF2": 1.39, "PBE0-D3(BJ)": 1.68}], "agreement": {"margin": 0.1, "all methods": {"on_each_member's_sign": {"agree": 3, "disagree": 0}, "on_each_pair's_order": {"agree": 2, "disagree": 0, "too_close_to_tell": 1}}, "r²SCAN against r²SCAN+rVV10": {"on_each_member's_sign": {"agree": 3, "disagree": 0}, "on_each_pair's_order": {"agree": 2, "disagree": 0, "too_close_to_tell": 1}, "mean_difference": 0.107, "mean_absolute_difference_as_percent_of_the_mean_size": 6.2, "mean_absolute_difference_in_changes_between_members_as_percent_of_their_mean_size": 4.0}, "rev-vdW-DF2 against r²SCAN+rVV10": {"on_each_member's_sign": {"agree": 3, "disagree": 0}, "on_each_pair's_order": {"agree": 3, "disagree": 0}, "mean_difference": -0.187, "mean_absolute_difference_as_percent_of_the_mean_size": 10.8, "mean_absolute_difference_in_changes_between_members_as_percent_of_their_mean_size": 28.0}, "PBE0-D3(BJ) against r²SCAN+rVV10": {"on_each_member's_sign": {"agree": 3, "disagree": 0}, "on_each_pair's_order": {"agree": 2, "disagree": 0, "too_close_to_tell": 1}, "mean_difference": 0.0567, "mean_absolute_difference_as_percent_of_the_mean_size": 3.3, "mean_absolute_difference_in_changes_between_members_as_percent_of_their_mean_size": 12.0}}}, {"quantity": "a typical barrier, in eV", "methods_and_checks": ["Plane-wave PAW DFT in VASP 6.6.1, at Γ, in periodic amorphous cells with no surface, which a learned potential quenched or annealed and DFT relaxed. The learned potential PET-MAD searched the bonds, and r²SCAN+rVV10 repeated a few. The other methods are single points at its structures. A molecule H–Y splits across a bond M–X, to give M–Y and X–H. It reacts, with no second one to help it, and energies have no zero-point term. A top is a path's highest saddle, and its barrier counts from the lowest minimum found before it, inside the film. A lowest value is among the few bonds that DFT repeated, and a typical one is a mean over about three near the potential's median. Energies over the free gas include the strain of making room in a cell of fixed volume, which a surface would spare, and which can outweigh the bonds' own energies in a dense film or for a large molecule. At a metal, Y usually ends among several cations, of which M is only one and needn't be the nearest, so a film's different bonds can give much the same products. In a silicate X may have no second Si, so that the reaction there cuts no bridge between two Si. These reactions missed our thin check against measurements: the lowest energies of reaction were about 1.1 eV (530%) too low, the measured ones lay between our lowest and typical ones, and one of three orders was wrong. In small molecules all four functionals put such tops about 0.2 eV (15%) under CCSD(T)'s, so their agreement doesn't bound the error. A typical value is also unsure by about 0.2 eV (11 to 27%), from the choice of bonds. In films with a metal, a harder search moved values by up to 0.4 eV (about half their size), and a large molecule's typical ones by far more."], "members": [{"member": "As–As", "note": "It's over 2 bonds. The potential found a path of this reaction's own at only 5 of 32 random bonds.", "r²SCAN+rVV10": 1.87, "r²SCAN": 1.89, "rev-vdW-DF2": 1.71, "PBE0-D3(BJ)": 1.96}, {"member": "As–Se", "note": "It's over 3 bonds. The potential found a path of this reaction's own at only 8 of 24 random bonds. M and X stay bonded at 1 of them.", "r²SCAN+rVV10": 1.34, "r²SCAN": 1.35, "rev-vdW-DF2": 1.12, "PBE0-D3(BJ)": 1.53}, {"member": "Se–Se", "note": "It's over 3 bonds. The potential found a path of this reaction's own at only 19 of 32 random bonds.", "r²SCAN+rVV10": 1.23, "r²SCAN": 1.25, "rev-vdW-DF2": 0.99, "PBE0-D3(BJ)": 1.43}], "agreement": {"margin": 0.1, "all methods": {"on_each_member's_sign": {"agree": 3, "disagree": 0}, "on_each_pair's_order": {"agree": 2, "disagree": 0, "too_close_to_tell": 1}}, "r²SCAN against r²SCAN+rVV10": {"on_each_member's_sign": {"agree": 3, "disagree": 0}, "on_each_pair's_order": {"agree": 2, "disagree": 0, "too_close_to_tell": 1}, "mean_difference": 0.0167, "mean_absolute_difference_as_percent_of_the_mean_size": 1.1, "mean_absolute_difference_in_changes_between_members_as_percent_of_their_mean_size": 1.6}, "rev-vdW-DF2 against r²SCAN+rVV10": {"on_each_member's_sign": {"agree": 3, "disagree": 0}, "on_each_pair's_order": {"agree": 3, "disagree": 0}, "mean_difference": -0.207, "mean_absolute_difference_as_percent_of_the_mean_size": 14.0, "mean_absolute_difference_in_changes_between_members_as_percent_of_their_mean_size": 12.5}, "PBE0-D3(BJ) against r²SCAN+rVV10": {"on_each_member's_sign": {"agree": 3, "disagree": 0}, "on_each_pair's_order": {"agree": 2, "disagree": 0, "too_close_to_tell": 1}, "mean_difference": 0.16, "mean_absolute_difference_as_percent_of_the_mean_size": 10.8, "mean_absolute_difference_in_changes_between_members_as_percent_of_their_mean_size": 17.2}}}, {"quantity": "a typical energy of reaction, in eV", "methods_and_checks": ["Plane-wave PAW DFT in VASP 6.6.1, at Γ, in periodic amorphous cells with no surface, which a learned potential quenched or annealed and DFT relaxed. The learned potential PET-MAD searched the bonds, and r²SCAN+rVV10 repeated a few. The other methods are single points at its structures. A molecule H–Y splits across a bond M–X, to give M–Y and X–H. It reacts, with no second one to help it, and energies have no zero-point term. A top is a path's highest saddle, and its barrier counts from the lowest minimum found before it, inside the film. A lowest value is among the few bonds that DFT repeated, and a typical one is a mean over about three near the potential's median. Energies over the free gas include the strain of making room in a cell of fixed volume, which a surface would spare, and which can outweigh the bonds' own energies in a dense film or for a large molecule. At a metal, Y usually ends among several cations, of which M is only one and needn't be the nearest, so a film's different bonds can give much the same products. In a silicate X may have no second Si, so that the reaction there cuts no bridge between two Si. These reactions missed our thin check against measurements: the lowest energies of reaction were about 1.1 eV (530%) too low, the measured ones lay between our lowest and typical ones, and one of three orders was wrong. In small molecules all four functionals put such tops about 0.2 eV (15%) under CCSD(T)'s, so their agreement doesn't bound the error. A typical value is also unsure by about 0.2 eV (11 to 27%), from the choice of bonds. In films with a metal, a harder search moved values by up to 0.4 eV (about half their size), and a large molecule's typical ones by far more."], "members": [{"member": "As–As", "note": "It's over 2 bonds. The potential found a path of this reaction's own at only 5 of 32 random bonds.", "r²SCAN+rVV10": 0.51, "r²SCAN": 0.6, "rev-vdW-DF2": 0.51, "PBE0-D3(BJ)": 0.32}, {"member": "As–Se", "note": "It's over 3 bonds. The potential found a path of this reaction's own at only 8 of 24 random bonds. M and X stay bonded at 1 of them.", "r²SCAN+rVV10": 0.61, "r²SCAN": 0.7, "rev-vdW-DF2": 0.61, "PBE0-D3(BJ)": 0.5}, {"member": "Se–Se", "note": "It's over 3 bonds. The potential found a path of this reaction's own at only 19 of 32 random bonds.", "r²SCAN+rVV10": 0.13, "r²SCAN": 0.22, "rev-vdW-DF2": 0.26, "PBE0-D3(BJ)": -0.05}], "agreement": {"margin": 0.1, "all methods": {"on_each_member's_sign": {"agree": 2, "disagree": 0, "too_close_to_tell": 1}, "on_each_pair's_order": {"agree": 2, "disagree": 0, "too_close_to_tell": 1}}, "r²SCAN against r²SCAN+rVV10": {"on_each_member's_sign": {"agree": 3, "disagree": 0}, "on_each_pair's_order": {"agree": 2, "disagree": 0, "too_close_to_tell": 1}, "mean_difference": 0.09, "mean_absolute_difference_as_percent_of_the_mean_size": 21.6, "mean_absolute_difference_in_changes_between_members_as_percent_of_their_mean_size": 0.0}, "rev-vdW-DF2 against r²SCAN+rVV10": {"on_each_member's_sign": {"agree": 3, "disagree": 0}, "on_each_pair's_order": {"agree": 2, "disagree": 0, "too_close_to_tell": 1}, "mean_difference": 0.0433, "mean_absolute_difference_as_percent_of_the_mean_size": 10.4, "mean_absolute_difference_in_changes_between_members_as_percent_of_their_mean_size": 27.1}, "PBE0-D3(BJ) against r²SCAN+rVV10": {"on_each_member's_sign": {"agree": 2, "disagree": 0, "too_close_to_tell": 1}, "on_each_pair's_order": {"agree": 2, "disagree": 0, "too_close_to_tell": 1}, "mean_difference": -0.16, "mean_absolute_difference_as_percent_of_the_mean_size": 38.4, "mean_absolute_difference_in_changes_between_members_as_percent_of_their_mean_size": 16.7}}}]}